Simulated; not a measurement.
{"formula": "CaTiRh", "space_group": "P4/nmm", "property": "relaxed structure and formation energy", "method": {"name": "r²SCAN", "program": "dft", "known_error": "On alloys and other crystals with few anions or none in our tests, it missed measured formation enthalpies by 0.05 eV per atom and volumes by 1.5% on average. Its competing phases and elements may have used any of our builds. Put on one zero, their energies agreed within 0.13 meV per atom in nine of ten, but about one magnetic run in fifty ended in another state."}, "notes": ["A learned potential took the relaxation's first steps, and DFT finished it. No distortion of lower symmetry was looked for, except any that an order of spins or orbitals brings, so the crystal may be unstable against one.", "The hull is built from a list of measured and predicted phases of these elements, in the same method. Most of those were relaxed by a learned potential and then loosely by DFT, which in a few left the potential's cell as it was.", "In our tests the cohesive energies of 22 transition metals missed by 0.4 eV per atom on average, and a compound carries its elements' errors in proportion.", "The states at the Fermi level are averaged over about 0.1 eV.", "The formation energy is relative to fcc Ca, ω-Ti (lower in r²SCAN than its usual form) and fcc Rh.", "Our list of phases has no other structure of this formula, so none was compared."], "values": {"formation_energy_eV_per_atom": -0.508, "energy_above_hull_meV_per_atom": 37, "cohesive_energy_eV_per_atom": 4.58, "band_gap_eV": 0.0, "states_at_fermi_level_per_eV_per_atom": 1.2, "unenhanced_sommerfeld_coefficient_mJ_per_K2_per_mol_of_atoms": 2.83, "density_g_per_cm3": 4.74, "volume_Å3_per_atom": 22.26, "magnetic_order": "none", "dimensions_of_bonding": 3, "is_polar": false, "nearest_neighbours_Å": {"Ti–Rh": 2.51, "Ca–Rh": 3.28}, "neighbours": {"Ca": "5 Rh (4 at 3.28 and 1 at 3.40 Å), 4 Ti at 3.34 Å and 4 Ca at 3.71 Å", "Ti": "4 Rh at 2.51 Å, 4 Ti at 3.03 Å and 4 Ca at 3.34 Å [distorted cuboctahedron]", "Rh": "4 Ti at 2.51 Å and 5 Ca (4 at 3.28 and 1 at 3.40 Å)"}, "lowest_mixture_of_other_formulas": [{"formula": "Ca5Rh", "space_group": "Pnma", "share_of_atoms": 0.4, "formation_energy_eV_per_atom": -0.215, "structure_is_from": "the Materials Project"}, {"formula": "TiRh", "space_group": "Cmcm", "share_of_atoms": 0.4, "formation_energy_eV_per_atom": -0.814, "structure_is_by_analogy": true}, {"formula": "Ti2Rh", "space_group": "I4/mmm", "share_of_atoms": 0.2, "formation_energy_eV_per_atom": -0.667, "structure_is_from": "the Materials Project"}], "energy_above_that_mixture_meV_per_atom": 37}, "structure": {"origin_choice": 2, "cell": {"a": 4.283, "c": 7.281}, "sites": [["Ca", "2c", 0.25, 0.25, 0.3529], ["Ti", "2a", 0.75, 0.25, 0], ["Rh", "2c", 0.25, 0.25, 0.8202]], "relaxed_in": "r²SCAN", "before_relaxation": {"source": "a calculated one from the Alexandria database", "space_group": "P4/nmm", "origin_choice": 2, "cell": {"a": 4.313, "c": 7.218}, "sites": [["Ca", "2c", 0.25, 0.25, 0.354], ["Ti", "2a", 0.75, 0.25, 0], ["Rh", "2c", 0.25, 0.25, 0.8171]]}}, "notes_on_the_results": {"notes": ["No lower state came from starting with parallel or opposed spins. The first, coarse run had moments, which died in the relaxation."]}, "run_times": {"relaxation_and_ground_state": ["The learned potential PET-MAD, first guess at the structure, which DFT may not use (6 atoms): 11 s on 4 vCPUs (Intel Xeon).", "r²SCAN single point, 17 runs: from 7 s (6 atoms, 392 k-points, light settings) to 49 s (12 atoms, 196 k-points, spin-polarised, light settings) on 4 vCPUs (AMD EPYC), summing to 5.4 min.", "r²SCAN single point, 2 runs (12 atoms, spin-polarised, light settings): 13 s (200 k-points) and 23 s (250 k-points) on 16 vCPUs (AMD EPYC).", "r²SCAN relaxation, 2 runs (6 atoms, 294 k-points, spin-polarised, 6 steps): 15 to 16 s each on 16 vCPUs (AMD EPYC).", "r²SCAN single point with band energies (6 atoms, 384 k-points, bands at 165 k-points): 18 s on 4 vCPUs (AMD EPYC).", "Together these used 41 vCPU-minutes."]}}